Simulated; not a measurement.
{"formula": "KAg2LaCl6", "space_group": "R3", "property": "band gap", "method": {"name": "HSE06, without phonons or spin–orbit coupling, but for the values that name the coupling", "program": "dft", "known_error": "In our tests on 80 compounds of Cu or Ag, HSE06 missed the measured gap by 0.35 eV on average, and was usually too narrow."}, "notes": ["HSE06's band edges were sought on its k-mesh, at points where the ground state's bands lie at or near their edges, and where its own levels pointed to a narrower gap. So a place that symmetry doesn't fix is usually taken from those bands, and is only rough.", "Coordinates of k are in the reciprocal axes of the conventional cell."], "values": {"band_gap_eV": 3.94, "gap_type": "indirect, but nearly direct", "valence_top_at": "near k = (0, 0, 0.17)", "conduction_bottom_at": "Γ", "least_direct_gap_eV": 3.96, "least_direct_gap_at": "Γ", "band_gap_with_spin_orbit_eV": 3.91}, "structure": {"cell": {"a": 7.092, "c": 19.1}, "sites": [["K", "3a", 0, 0, 0], ["Ag", "3a", 0, 0, 0.1996], ["Ag", "3a", 0, 0, 0.7104], ["La", "3a", 0, 0, 0.5145], ["Cl", "9b", 0.0209, 0.6831, 0.7812], ["Cl", "9b", 0.0725, 0.3452, 0.2788]], "relaxed_in": "r²SCAN+rVV10", "starting_structure": "a calculated one from the Alexandria database"}, "ground_state": {"method": "r²SCAN+rVV10", "program": "dft", "energy_above_hull_meV_per_atom": 81, "band_gap_eV": 2.93, "magnetic_order": "none"}, "notes_on_the_results": {"notes": ["At their nearest, the two edges' k-points lie 0.05 Å⁻¹ apart.", "The gap with spin–orbit coupling is HSE06's, less the 0.03 eV that the coupling takes from the gap in r²SCAN on this structure.", "The remaining notes are on the crystal's structure and ground state.", "The crystal's relaxation began in space group P1 with 10 atoms in the primitive cell, and ended within 0.03 Å of the higher symmetry of space group R3."]}, "run_times": {"this_property": ["HSE06 single point with band energies (10 atoms, 48 k-points, bands at 5 k-points): 1.8 min on 16 vCPUs (Intel Xeon).", "r²SCAN single point (10 atoms, 48 k-points): 20 s on 4 vCPUs (Intel Xeon).", "r²SCAN single point (10 atoms, 168 k-points): 14 s on 16 vCPUs (Intel Xeon).", "r²SCAN single point with band energies, 2 runs (10 atoms, 48 k-points): 15 s (bands at 52 k-points) and 32 s (bands at 113 k-points) on 16 vCPUs (Intel Xeon).", "r²SCAN+SOC single point with band energies (10 atoms, 48 k-points, with a search for the band edges over many further k-points): 61 s on 16 vCPUs (Intel Xeon).", "Together these used 63 vCPU-minutes.", "Of these, the runs added for a study of the band edges with spin–orbit coupling (methods run: r²SCAN, r²SCAN+SOC) used 34 vCPU-minutes.", "A calculation may also rest on runs that weren't added for it."]}}